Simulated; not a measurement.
{"formula": "YAlF6", "space_group": "Fm-3m", "property": "point defect", "of": {"defect": "interstitial Al"}, "method": {"name": "r²SCAN supercell at one k-point, searched from several starting structures in PBEsol, corrected for its size, and set against HSE06's band edges", "program": "VASP 6.6.1, with our DFT code for the band edges and the permittivity, and pydefect 0.10.1 for the correction"}, "notes": ["Charges from +3 to −3 were calculated, in a supercell of 48 atoms whose images lie 9.7 Å apart. There, at one mean-value k-point, away from Γ, VASP relaxed twelve defect structures with PBEsol, and then, with r²SCAN, the best at each charge that the defect held. A relaxation stops, often at its first step in the second functional, once it is predicted to gain under 4 meV more in the first or 8 meV in the second, and that gain is counted. One that runs out of steps may have up to 50 meV left. The size correction (after Kumagai and Oba) uses a static permittivity of 5.1.", "Each charge's spin was chosen at a k-point that splits degenerate levels, and in PBEsol unless another came close there, so a higher one may be the true one. Only its likeliest places were calculated, so a lower one may have been missed. Only the nearest neighbours are listed, so longer bonds may be left out.", "The remaining notes are on the crystal's structure and ground state.", "The gap of a halide in r²SCAN is typically 25 to 35% too narrow, by our tests."], "caution": "Some of these results are doubtful; see the notes after them.", "structure": {"cell": {"a": 7.949}, "sites": [["Y", "4a", 0, 0, 0], ["Al", "4b", 0.5, 0.5, 0.5], ["F", "24e", 0.273, 0, 0]], "relaxed_in": "r²SCAN", "starting_structure": "a calculated one from the Alexandria database"}, "values": {"stable_charges": null, "transition_levels": null, "formation_energy_with_fermi_level_at_valence_band_top_eV": null, "formation_energy_with_fermi_level_in_mid_gap_eV": null}, "ground_state": {"method": "r²SCAN", "program": "our DFT code", "energy_above_hull_meV_per_atom": 43, "magnetic_order": "none"}, "notes_on_the_results": {"notes": ["The band edges are HSE06's, by our DFT code, 9.6 eV apart. Aligned by the mean electrostatic potential, HSE06's valence-band top lies 1.11 eV below r²SCAN's, and its conduction-band bottom 0.27 eV above r²SCAN's, whose gap is 8.18 eV with the supercell's settings. Unless it is said below, a deep level stays put while those edges move, so its depth changes by that edge's shift.", "The defect's levels aren't settled, since at a charge of +3 and −3 the whole cell rearranged. Started from the same rearrangement, the perfect supercell gains nothing that matters in PBEsol, so the rearrangement is the defect's own, and reaches too far for this cell.", "The study goes on without counting those runs of the defect, so none of the numbers below is settled. That leaves no calculated state at a charge of +3 and −3, though one there may be stable. It may lie far lower, so any formation energy below may be far too high, and any charge beyond those that were calculated is a guess. As the Fermi level rises through the gap, the defect's charge goes from +2 to +1, then 0, then −2. (+2/+1) lies 5.44 eV above the valence-band top and 4.12 eV below the conduction-band bottom. (+1/0) lies 7.57 eV above the valence-band top and 1.99 eV below the conduction-band bottom. (0/−2) lies 8.40 eV above the valence-band top and 1.17 eV below the conduction-band bottom. It takes more than one electron at once, but there the charge −1 lies 0.03 eV higher, so near that a negative U isn't shown.", "At a charge of +2, with one unpaired electron and 64% of the atoms' spin on one Al, it has 5 F at 1.89 to 2.15 Å. At a charge of +1, it has 12 F at 2.50 to 3.03 Å. At a charge of 0, with one unpaired electron and 82% of the atoms' spin on two Y and one Al, it has 10 F at 2.66 to 3.08 Å and 2 Y at 3.15 Å. At a charge of −2, with three unpaired electrons and 85% of the atoms' spin on one Al and four Y, it has 12 F at 3.10 to 3.21 Å, 4 Y at 3.14 Å and 4 Al at 3.71 Å.", "Formation energy, not settled: 0.80 eV with the Fermi level in mid-gap (−8.76 eV at the valence-band top and 1.91 eV at the conduction-band bottom), under the conditions of growth that favour the defect most, with a chemical potential, counted from the element at 0 K, of 0.00 eV for Al, in equilibrium with elemental Al. Under the conditions that favour it least, it costs 12.21 eV more. Where the energy is below zero, the defect would form until it had moved the Fermi level. These energies put the crystal 43 meV per atom above its competing phases of other formulas, so it is taken as level with them, which narrows the chemical potentials' range or fixes them.", "At a charge of +1 the defect can capture a hole from the valence-band top, which frees 5.44 eV. Its luminescence isn't settled, since its levels aren't, so these numbers are only for information. The atoms then move, by 7.8 amu^½ Å in mass-weighted distance, and give 3.29 eV to phonons, so the emission peaks at 2.15 eV. Of that relaxation, 0.74 eV is the correction for the cell's size, mostly for the ions' polarisation beyond it. The motion and its forces are only those within the cell. By the forces that set off that motion, the phonons' mean energy is 28 meV, and so the Huang–Rhys factor is 116. That makes the band 0.72 eV wide at half its height in the cold, and 1.02 eV at 300 K. The two states' parabolas cross 0.35 eV up, which is the classical barrier to capture without light. Any error in HSE06's gap passes into these energies.", "At a charge of +3 and −3 at least one starting structure didn't settle, or rearranged the whole cell, and is left out.", "These further numbers aren't settled. States at a charge of +3 and −3 aren't counted, since the whole cell rearranged. If they are counted, then by r²SCAN's own states, at +3, +2, +1, 0, −1, −2 and −3, (+3/+1) lies 3.75 eV below the conduction-band bottom, and the uncounted state at a charge of −3 misses being stable by 0.92 eV. The formation energy in mid-gap is then −0.61 eV, under the conditions of growth that favour the defect most."], "on_the_method": {"known_error": "This sort of defect wasn't checked systematically, but donors' levels deeper than 0.1 eV were 0.4 eV from measured ones on average, and anion vacancies' 0.6 eV; formation energies were 0.5 eV off for Schottky and Frenkel pairs, nearly all in halides, and a like calculation of neutral oxygen vacancies was 0.8 eV off."}}, "run_times": {"this_property": ["Our DFT code, r²SCAN single point (8 atoms, 4×4×4 k-mesh): 6 s on 4 vCPUs (Intel Xeon).", "Our DFT code, HSE06 single point (8 atoms, 4×4×4 k-mesh): 13 s on 16 vCPUs (Intel Xeon).", "Our DFT code, r²SCAN single point with band energies (8 atoms, 5×5×5 k-mesh, bands at 4 k-points): 6 s on 4 vCPUs (Intel Xeon).", "Our DFT code, r²SCAN DFPT Γ-point phonons, permittivity and Born charges with their ground state (8 atoms, 4×4×4 k-mesh, further k-points of its own for the field's response): 30 s on 4 vCPUs (Intel Xeon).", "pydefect, finite-size charge corrections, 17 runs: 1 to 2 s each on 4 vCPUs (AMD EPYC), summing to 33 s.", "Its runs, timed or not, include those on the perfect crystal, and any on an element, but not those behind its hull of competing phases."]}}